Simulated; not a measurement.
{"formula": "Ba5Fe3F19", "space_group": "I4/m", "property": "Bader charges", "method": {"name": "r²SCAN+U (U = 2.5 eV on Fe), with Bader's analysis of the density", "program": "our DFT code", "known_error": "In our tests on over 100 crystals, our DFT code's and VASP's mean charges of an element differed by 0.01 e in the median, and by about 0.3 e at most, in perchlorates, where our DFT code's match a calculation with all the electrons."}, "notes": ["Sites are numbered by element in the order of the structure's list, and are given only where an element's atoms differ by 0.05 e or more.", "A Bader charge is not an oxidation state: in a salt it's usually smaller, and in an alloy it also counts how the atoms share the space.", "Our own script averages the atoms' charges, and gives any maximum of the density on a bond between two like atoms of a non-metal or metalloid to those atoms.", "The remaining notes are on the crystal's structure and ground state.", "In our tests on five chlorides and bromides, the gap in r²SCAN with a U was up to 1.5 eV too narrow. We have tested no fluoride, whose gap may be several eV too narrow.", "r²SCAN+U can choose the wrong magnetic order, or give one to a crystal that really has none."], "caution": "The crystal's structure or ground state is in some doubt; see the notes after the results.", "values": {"mean_charges_e": {"Ba": 1.75, "Fe": 2.13, "F": -0.8}, "charges_of_unlike_sites_e": {"F1": -0.78, "F2": -0.77, "F3": -0.84, "F4": -0.8, "F5": -0.79, "F6": -0.79, "F7": -0.8, "F8": -0.79}, "mean_basin_volumes_Å3": {"Ba": 24.0, "Fe": 7.2, "F": 14.9}}, "structure": {"cell": {"a": 14.827, "c": 7.717}, "sites": [["Ba", "4d", 0, 0.5, 0.25], ["Ba", "8h", 0.0535, 0.2158, 0], ["Ba", "8h", 0.2554, 0.4241, 0], ["Fe", "4e", 0, 0, 0.2517], ["Fe", "8h", 0.1779, 0.6589, 0], ["F", "2a", 0, 0, 0], ["F", "2b", 0, 0, 0.5], ["F", "8h", 0.0757, 0.3825, 0], ["F", "8h", 0.1152, 0.5442, 0], ["F", "8h", 0.2308, 0.2451, 0], ["F", "16i", 0.0531, 0.8821, 0.2353], ["F", "16i", 0.0905, 0.6977, 0.1743], ["F", "16i", 0.1025, 0.243, 0.3309]], "relaxed_in": "r²SCAN+U (U = 2.5 eV on Fe)", "starting_structure": "a guess, made by putting other elements into another crystal's structure, and relaxing or resizing it with learned potentials"}, "ground_state": {"method": "r²SCAN+U", "program": "our DFT code", "energy_above_hull_meV_per_atom": 0, "magnetic_order": "antiferromagnetic", "kind_of_order_is_decided_in_this_method": false}, "notes_on_the_results": {"notes": ["The remaining notes are on the crystal's structure and ground state.", "The magnetic order is undecided, since the lowest states are too close to rank with confidence."]}, "run_times": {"this_property": ["Our DFT code, r²SCAN+U single point with Bader charges (54 atoms, 45 k-points, spin-polarised): 4.2 min on 16 vCPUs (AMD EPYC)."]}}